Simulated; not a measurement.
{"formula": "ZrTi2Ni", "space_group": "Cmcm", "property": "plasma frequency and Fermi velocity", "method": {"name": "r²SCAN", "program": "The DFT code and BoltzTraP2 26.3.1", "known_error": "In our tests on 28 metals, its plasma frequencies missed the measured ones by 13% in the median and were mostly too high, most of all in the magnets Fe and FeSn, at 1.7 and 2.6 times the measured."}, "notes": ["BoltzTraP2 interpolated the bands from 684 irreducible k-points. The sums over the Fermi surface are at 300 K, without spin–orbit coupling. The plasma frequency is Drude's, unscreened. All electrons are taken to have one mean free path λ, which isn't calculated. Correlations that make electrons heavier are left out."], "structure": {"cell": {"a": 4.176, "b": 10.085, "c": 6.431}, "sites": [["Zr", "4c", 0, 0.0543, 0.25], ["Ti", "8f", 0, 0.358, 0.0382], ["Ni", "4c", 0, 0.7873, 0.25]], "relaxed_in": "r²SCAN", "starting_structure": "a calculated one from the Alexandria database"}, "values": {"plasma_frequency_eV": 3.0, "rms_fermi_velocity_1e5_m_per_s": 3.11, "resistivity_times_mean_free_path_1e-16_ohm_m2": 18.3, "lowest_plasma_frequency_eV": 2.26, "highest_plasma_frequency_eV": 3.4, "resistivity_times_mean_free_path_along_best_axis_1e-16_ohm_m2": 15.4, "resistivity_times_mean_free_path_along_worst_axis_1e-16_ohm_m2": 25.7}, "ground_state": {"method": "r²SCAN", "program": "dft", "energy_above_hull_meV_per_atom": 16, "magnetic_order": "none"}, "notes_on_the_results": {"notes": ["The plasma frequency is 3.40 eV along c, 3.21 along b and 2.26 along a, with a root mean square of 3.00. On their own k-mesh, these sums have 0.60 states per eV and atom at the Fermi level.", "The resistivity times λ is 15.4 × 10⁻¹⁶ Ω m² along c, 16.7 along b and 25.7 along a, with a harmonic mean of 18.3."]}, "run_times": {"this_property": ["r²SCAN single point with band energies (8 atoms, 320 k-points, bands at 108 k-points): 25 s on 4 vCPUs (AMD EPYC).", "r²SCAN single point with band energies, 4 runs (8 atoms, 320 k-points): from 13 s (bands at 261 k-points) to 17 s (bands at 684 k-points) on 16 vCPUs (AMD EPYC), summing to 61 s.", "BoltzTraP2, band interpolation and Boltzmann transport, 3 runs (8 atoms, 8 bands): from 3 s (108 irreducible k-points) to 4 s (684 irreducible k-points) on 4 vCPUs (AMD EPYC), summing to 10 s.", "Together these used 19 vCPU-minutes."]}}